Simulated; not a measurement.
{"fragment": "Mo(CO)2", "formula": "MoC2O2", "face": "Mo(321)", "about": "Part of a network of reactions for the thermal atomic layer deposition of Mo on itself. The slab was cut from the crystal at rev-vdW-DF2's lattice (a = 3.149 Å), and is 8.2 Å thick, with its lowest 45% of atoms held. It has narrow (110) terraces, between close-packed steps. In rev-vdW-DF2's tests of this slab with Cl, CO and an adatom, a finer k-mesh than the energies' moved an energy of adsorption by up to 0.02 eV (0.9%), a wider cell (where the site was the same) by 0.010 eV (0.5%), and more held layers by 0.007 eV (0.4%), where the percentages are of those energies' mean size.", "method": "Plane-wave PAW DFT. rev-vdW-DF2 made the structures and vibrations, from starts that learned potentials proposed, and r²SCAN+rVV10, optB88-vdW and RPBE are single points on those structures. optB88-vdW is close kin to rev-vdW-DF2, so their agreement shows little, and RPBE has no dispersion, so it binds large fragments too weakly. A star marks what is adsorbed. Each fragment is alone in its cell on a clean face, where a film that grows is crowded and rough. Energies are electronic, with no zero-point energy unless they say so. The slab is Mo66, with its lowest 30 atoms held, in a cell of 1.11 nm² by 22.5 Å, with a dipole correction. Its k-mesh is 2×2 shifted for structures and 3×3 for energies, which are extrapolated from a Gaussian smearing of 0.2 eV. Each energy had a search for lower electronic states. rev-vdW-DF2's also tested for a magnet, and the other methods have spin only where it found one. Free molecules and solids were relaxed in rev-vdW-DF2 too, in cells and meshes of their own, and each method has one cutoff for them and the slab. Atoms count as bonded within 1.22 times the sum of their covalent radii plus 0.1 Å, and hollows of different stacking aren't told apart. Wavenumbers are with the slab held still, so by the reduced mass the stretch of a bond to one of its atoms is too low, by up to about half where that atom is much the lighter.", "search": "The learned potential PET-MAD relaxed 112 starts, which were made by docking it at random sites. It then tried 96 changes to the lowest. Another learned potential relaxed 144 more starts. DFT relaxed 6 of the proposed structures. Its state came from none of those searches' starts, but from a second search or a saddle's descent.", "known_errors": ["Against 9 binding energies of H, O and small molecules on Ru, Rh and Ir, derived from measurements, the mean absolute error was 0.33 eV (29% of the mean size) in rev-vdW-DF2, 0.49 (43%) in r²SCAN+rVV10, 0.33 (29%) in optB88-vdW and 0.29 (25%) in RPBE. In rev-vdW-DF2, all of them were too strong. RPBE's error is mostly that of NH₃ and two alkanes, which it binds too weakly or not at all. In rev-vdW-DF2, 7 differences between them of over 0.2 eV (0.61 on average) were 25% off, and 100% had the right sign. So rev-vdW-DF2 missed our pass mark (0.2 eV and 25%, with differences under 50% off and 85% right in sign). Trends between faces are barely tested. No measured case had a halogen, a precursor or a large ligand, or was on Mo or a compound.", "In all 26 whole reactions that were checked against tabulated enthalpies (of metal halides, carbonyls and RuO₄), all four methods put the way from the gaseous precursor to the film too far uphill, by a mean 1.6 to 1.9 eV a molecule (47% to 57% of the mean size). Their spread doesn't show this error, and how it's shared among the steps is unknown.", "A random 75 early fragments were searched again, about three times as hard and from another seed. In rev-vdW-DF2 that found a state over 0.1 eV lower (3% of a mean formation energy) in 6 of them, by at most 0.8 eV. The larger ones among them had had about 50 to 65 starts on PET-MAD, where later ones have 112."], "first_starts_that_became_something_else_on_PET-MAD": {"MoC(CO)* + O*": 1}, "formation_energy_eV": {"reaction": "Mo(solid) + 2 CH4(g) + 2 H2O(g) → Mo(CO)2* + 6 H2(g)", "rev-vdW-DF2": 1.08, "r²SCAN+rVV10": 1.25, "optB88-vdW": 1.07, "RPBE": 2.34, "range": "1.27 eV, 89% of their mean size (0.18 eV without RPBE)", "signs": "agree"}, "in_rev-vdW-DF2": {"bonded": "Mo to 6 Mo; C to 2 Mo; C to 4 Mo; O to 3 Mo", "bonds_to_the_slab_Å": {"Mo1–Mo(s)": [2.61, 2.65, 2.69, 2.98, 3.05, 3.08], "C2–Mo(s)": [2.08, 2.18], "C4–Mo(s)": [2.16, 2.33, 2.36, 2.45], "O5–Mo(s)": [2.14, 2.4, 2.43]}, "own_bonds_Å": {"Mo1–C2": 2.42, "Mo1–O3": 2.09, "C2–O3": 1.28, "Mo1–C4": 2.14, "C4–O5": 1.41}, "bader_charge_e": -1.95, "bader_charges_e": {"Mo1": 0.6, "C2": 0.07, "O3": -1.11, "C4": -0.43, "O5": -1.07}, "work_function_eV": {"clean": 4.45, "with_it": 4.64}, "d_band_centre_of_the_bonded_atoms_when_clean_eV": -0.19, "largest_move_of_a_slab_atom_Å": 0.19, "wavenumbers_cm-1": "117 133 139 184 199 294 298 315 360 375 412 425 446 850 1278", "poses_and_their_eV_above_it_on_the_structures_mesh": [["Mo to 6 Mo; C to 2 Mo; C to 4 Mo; O to 3 Mo", 0.0], ["Mo to 6 Mo; C to 4 Mo; O to 3 Mo; C to 2 Mo; O to 1 Mo", 0.21], ["Mo to 6 Mo; C to 2 Mo; O to 1 Mo; C to 4 Mo; O to 3 Mo", 0.21], ["Mo to 6 Mo; C to 4 Mo; O to 2 Mo (×2); C to 3 Mo", 0.36]], "structure_Å": "Mo1 0.00 0.00 0.85; C2 0.73 -2.28 1.17; O3 1.04 -1.39 2.03; C4 -1.54 1.41 0.39; O5 -2.85 1.51 0.89; Mo(s) 1.04 -1.54 -1.47; Mo(s) -1.01 0.29 -1.58; Mo(s) -0.10 2.69 -0.58; Mo(s) 1.92 0.88 -0.68; Mo(s) -1.11 -2.30 -0.01; Mo(s) -2.94 -0.45 0.03; Mo(s) 0.99 -4.06 0.12; Mo(s) -2.96 2.23 -1.43; Mo(s) -5.08 1.48 0.01"}, "run_times": ["a search for a fragment's poses with the learned potential PET-MAD (71 atoms): 719 s on 16 vCPUs (Intel Xeon).", "relaxations with a learned potential, and not DFT (71 atoms): 22 s on one shared H100.", "rev-vdW-DF2 relaxation of a slab, 7 runs (66 to 71 atoms): 29 to 581 s each on 16 vCPUs (AMD EPYC, Intel Xeon).", "rev-vdW-DF2 single point on a slab, with a search for lower electronic states, 3 runs (66 to 71 atoms): 15 to 457 s each on 16 vCPUs (AMD EPYC, Intel Xeon).", "r²SCAN+rVV10 single point on a slab, with a search for lower electronic states, 2 runs (66 to 71 atoms): 109 to 124 s each on 16 vCPUs (AMD EPYC).", "optB88-vdW single point on a slab, with a search for lower electronic states, 2 runs (66 to 71 atoms): 31 to 67 s each on 16 vCPUs (AMD EPYC).", "RPBE single point on a slab, with a search for lower electronic states, 2 runs (66 to 71 atoms): 29 to 58 s each on 16 vCPUs (AMD EPYC, Intel Xeon).", "rev-vdW-DF2 force constants of an adsorbate by finite differences in the DFT code (71 atoms): 388 s on 16 vCPUs (AMD EPYC)."]}